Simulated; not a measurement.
{"formula": "PaAmO4", "space_group": "P4/mmm", "property": "effective masses", "method": {"name": "r²SCAN without spin–orbit coupling or phonons, as the bare bands' conductivity masses, averaged over each edge's carriers at 300 K", "program": "The DFT code and BoltzTraP2 26.3.1"}, "notes": ["A carrier's mass is the harmonic mean over directions.", "The distance to the next band is the least at one k-point, among the states within 0.1 eV of the edge.", "The masses are averaged over magnetic domains.", "The moments are held in their order, which a real crystal may have lost at 300 K. Another order, even of nearly the same energy, can halve or double a heavy mass.", "In reality an actinide's 5f bands are much changed by spin–orbit coupling and by correlation, which are left out, so the figures for any edge that is made of them are only a rough guide.", "The remaining notes are on the crystal's structure and ground state.", "Nearly all the compounds of Am from which the hull is built are copies of like elements' compounds, so a missing competing phase is likelier than usual.", "Few compounds of Pa have been made, so a missing competing phase is likelier than usual.", "A partly filled 5f shell has several states in r²SCAN, and a calculation can end in one that is up to 0.1 eV per atom above the lowest, with another gap and another ranking of the magnetic orders. In our tests against measurement, r²SCAN bound trivalent americium too weakly, by about 0.8 eV for each Am atom, and tetravalent by 0.4. So it can make americium divalent where it really isn't.", "The ground state's moments on americium are the spins alone, without the orbital moments that spin–orbit coupling brings. In trivalent americium, the usual kind, the orbital moment cancels the spin, so americium may really have no moment.", "r²SCAN puts the filled 5f levels of americium too high and the empty ones too low, so the real gap may be much wider than r²SCAN's, as it was by 1.5 to 2 eV in our tests of three dioxides.", "The ground state's two gaps alone don't show whether spin–orbit coupling has inverted the bands.", "With spin–orbit coupling a gap in r²SCAN is usually too narrow, unless the bands are inverted, so it needn't be nearer the real one than the gap without.", "r²SCAN can choose the wrong magnetic order, or give one to a crystal that really has none."], "caution": "Some of these results are doubtful; see the notes after them.", "structure": {"cell": {"a": 3.829, "c": 5.488}, "sites": [["Pa", "1a", 0, 0, 0], ["Am", "1d", 0.5, 0.5, 0.5], ["O", "4i", 0, 0.5, 0.2343]], "relaxed_in": "r²SCAN", "starting_structure": "a guess, made by putting other elements into another crystal's structure, with its cell estimated from like compounds, by learned potentials and a fit to DFT's volumes"}, "values": {"electron_mass_mₑ": 1.5, "electron_masses_by_direction_mₑ": {"in the ab plane": 1.5, "along c": 1.4}, "electron_density_of_states_mass_mₑ": 1.5, "effective_density_of_conduction_states_at_300_K_per_cm3": 4.5e+19, "distance_to_the_next_conduction_band_of_its_spin_eV": 0.19, "hole_mass_mₑ": 3.9, "hole_masses_by_direction_mₑ": {"in the ab plane": 3.2, "along c": 7.0}, "hole_density_of_states_mass_mₑ": 3.8, "effective_density_of_valence_states_at_300_K_per_cm3": 1.8e+20, "distance_to_the_next_valence_band_of_its_spin_eV": 0.07}, "ground_state": {"method": "r²SCAN", "program": "dft", "energy_above_hull_meV_per_atom": 13, "magnetic_order": "antiferromagnetic"}, "notes_on_the_results": {"notes": ["Spin–orbit coupling, which is left out, takes much of r²SCAN's gap, so the real masses may be far from these, and even several times lighter.", "The gap of these bands, 0.67 eV, is well under HSE06's, 2.30, so their edges may be other states than the real ones, or have other shapes.", "The magnetic cell is twice as large as the crystal's primitive cell. That folds the bands, so the next band can be the same one, brought from another wavevector.", "The remaining notes are on the crystal's structure and ground state.", "The crystal lies 13 meV per atom above another structure of this formula, one built by analogy with a form of NdPaO₄, in space group R-3m."], "on_the_method": {"known_error": "We have no test on magnets or on bands as narrow as its holes', whose masses depend strongly on the functional, and whose real carriers often hop as small polarons."}}, "run_times": {"this_property": ["r²SCAN single point with band energies, 5 runs (12 atoms, 250 k-points, spin-polarised): from 35 s (bands at 65 k-points) to 78 s (bands at 320 k-points) on 16 vCPUs (Intel Xeon), summing to 4.4 min.", "BoltzTraP2, band interpolation and Boltzmann transport (12 atoms, 12 bands, 544 irreducible k-points): 15 s on 4 vCPUs (AMD EPYC).", "Together these used 71 vCPU-minutes."]}}